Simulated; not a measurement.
{"formula": "Cu3SbSe4", "space_group": "I-42m", "property": "the elastic constants, and the bulk, shear and Young's moduli", "method": {"name": "small strains, starting from the crystal as relaxed in PBEsol", "program": "our DFT code", "run_in": "PBEsol", "as_run": ["Our DFT code strained the relaxed crystal, in PBEsol."], "in_general": "The cell is strained slightly along each independent direction, its atoms are relaxed, and the elastic constants are read from the stresses, in the ground state's own method and magnetic order. The moduli are Hill's means for a dense polycrystal at 0 K. They say how a perfect crystal gives at first, and nothing of when it yields or breaks. Our DFT code, VASP or ABINIT gives the forces and stresses, and our own scripts fit the constants to them. Outside our DFT code they also relax the atoms, and they correct VASP's stress for its cutoff."}, "notes": ["Our DFT code strained the relaxed crystal, in PBEsol."], "structure": {"cell": {"a": 5.628, "c": 11.18}, "sites": [["Cu", "2a", 0, 0, 0], ["Cu", "4d", 0, 0.5, 0.25], ["Sb", "2b", 0, 0, 0.5], ["Se", "8i", 0.2302, 0.2302, 0.1353]], "relaxed_in": "PBEsol", "starting_structure": "a measured one from the Crystallography Open Database"}, "values": {"bulk_modulus_in_GPa": 69, "shear_modulus_in_GPa": 22, "Young's_modulus_in_GPa": 59}, "notes_on_the_results": {"notes": ["Elastic constants in GPa (atoms relaxed under strains of about 2%, x along a and y in the plane of a and b): C₁₁ = 88.4, C₁₂ = 60.4, C₁₃ = 59.8, C₃₃ = 86.0, C₄₄ = 30.1, C₆₆ = 27.3.", "A polycrystal, by Hill's mean: bulk modulus 69.2 GPa, shear modulus 21.6 GPa, Young's modulus 58.6 GPa, Poisson's ratio 0.36."]}, "run_times": {"this_calculation": ["Our DFT code, PBEsol relaxation in a fixed cell for the elastic constants, 4 runs (8 atoms, 12×12×12 k-mesh): from 80 s (5 steps) to 5.7 min (6 steps) on 16 vCPUs, summing to 13 min."]}}